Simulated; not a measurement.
{"formula": "Ca2Y3NpN6", "space_group": "C2/m", "property": "magnetic ground state among collinear orders", "method": {"name": "r²SCAN", "program": "dft", "known_error": "On compounds of Ce, Yb and the actinides in our tests, it told rightly whether a magnet has a net moment or is an antiferromagnet in 29 of 41, and gave moments to 30 of 43 that have no magnetic order."}, "notes": ["The moments are spins alone, and a site's is that within a sphere whose radius is about 0.4 of its atom's shortest bond.", "A label such as N1 counts that element's sites, in the structure's order.", "The values with spin–orbit coupling rest on a further run, with no atom moved and the spins started along c. All the others leave it out. A small change in an actinide's spin doesn't show that the coupling matters little.", "A partly filled 5f shell has several states in r²SCAN, and a calculation can end in one that is up to 0.1 eV per atom above the lowest, with another gap and another ranking of the magnetic orders.", "The moments on neptunium are the spins alone, without the orbital moment, which opposes the spin and is usually as large or larger. The real moments on neptunium, and their order, may be quite different, or they may vanish.", "r²SCAN puts the filled 5f levels of neptunium too high and the empty ones too low, so the real gap may be much wider than r²SCAN's.", "With spin–orbit coupling a gap in r²SCAN is usually too narrow, so it needn't be nearer the real one than the gap without."], "caution": "Some of these results are doubtful; see the notes after them.", "values": {"magnetic_order": "antiferromagnetic", "kind_of_order_is_decided_in_this_method": false, "net_moment_μB_per_formula_unit": 0.0, "site_moments_μB": {"Np": [1.9, -1.9], "N1": [0.1, -0.1], "N2": [0.03, -0.03]}, "with_spin_orbit": {"sizes_of_spin_moments_μB": {"Np": 1.77}}, "without_it_on_the_same_k_points": {"sizes_of_spin_moments_μB": {"Np": 1.9}}, "list_of_orders": null}, "structure": {"cell": {"a": 5.993, "b": 10.427, "c": 5.972, "beta": 108.95}, "sites": [["Ca", "4g", 0, 0.1681, 0], ["Y", "2c", 0, 0, 0.5], ["Y", "4h", 0, 0.3286, 0.5], ["Np", "2b", 0, 0.5, 0], ["N", "4i", 0.2869, 0, 0.2337], ["N", "8j", 0.2456, 0.3442, 0.2605]], "relaxed_in": "r²SCAN", "starting_structure": "a calculated one from the Alexandria database"}, "ground_state": {"method": "r²SCAN", "program": "dft", "energy_above_hull_meV_per_atom": 20}, "notes_on_the_results": {"notes": ["The magnetic order is undecided, since the lowest states are too close to rank with confidence. One of them has a net moment of 2.0 μB per formula unit, and the values are for another. Spins are opposed in all of the Np–Np pairs at 5.97 Å and in none at 5.99 Å.", "This is the lowest state found from seven collinear starts. With the full k-points, and relaxed only where that promised a gain, this state lies 0.8 meV per Np below parallel spins. Relaxing this order promised next to no gain, so its structure is the one to which the parallel start relaxed.", "The rougher runs and the final ones disagree, so the differences from parallel spins in the rougher runs aren't couplings of the spins, and the order is in doubt.", "A run with spin–orbit coupling can settle in several states, so it was started both afresh and from the saved density of a run without the coupling. The start from the density gives the values with the coupling, since it ended 33 meV per Np atom below the fresh start, which had a gap of 0.43 eV. These starts can't rule out a still lower state. Each run that read the density was on the DFT code, and its time includes a repeat of the run that saved it."]}}